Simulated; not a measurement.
{"formula": "Ba2FeRuO6", "space_group": "Fm-3m", "property": "magnetic ground state among collinear orders", "method": {"name": "r²SCAN+U (U = 2.5 eV on Fe)", "program": "dft", "known_error": "On oxides and halides with a U in our tests, it told rightly whether a magnet has a net moment or is an antiferromagnet in 158 of 184, missed measured ordered moments by 0.3 μB on average, and gave an order to 10 of 11 that really have none. Its competing phases and elements may have used one too. Put on one zero, their energies agreed within 0.13 meV per atom in nine of ten, but about one magnetic run in fifty ended in another state."}, "notes": ["The moments are spins alone, and a site's is that within a sphere whose radius is about 0.4 of its atom's shortest bond. That holds only a third to three quarters of a 4d or 5d ion's spin."], "caution": "Some of these results are doubtful; see the notes after them.", "structure": {"cell": {"a": 8.026}, "sites": [["Ba", "8c", 0.25, 0.25, 0.25], ["Fe", "4a", 0, 0, 0], ["Ru", "4b", 0.5, 0.5, 0.5], ["O", "24e", 0.2544, 0, 0]], "relaxed_in": "r²SCAN+U (U = 2.5 eV on Fe)", "starting_structure": "a calculated one from the Alexandria database"}, "values": {"magnetic_order": "antiferromagnetic", "kind_of_order_is_decided_in_this_method": true, "net_moment_μB_per_formula_unit": 0.0, "site_moments_μB": {"Fe": [3.94, -3.94], "Ru": [1.5, -1.5], "O": [0.2, -0.2, 0.03, -0.03]}, "list_of_orders": [{"order": "the ground state's order (spins opposed in half of the Fe–Ru pairs at 4.02 Å)", "energy_meV_per_magnetic_atom": -56}, {"order": "spins opposed in 2/3 of the Fe–Ru pairs at 4.02 Å", "energy_meV_per_magnetic_atom": -41}, {"order": "spins opposed in 1/3 of the Fe–Ru pairs at 4.02 Å", "energy_meV_per_magnetic_atom": -34}, {"order": "Fe opposed to Ru (spins opposed in all of the Fe–Ru pairs at 4.02 Å)", "energy_meV_per_magnetic_atom": -19.4}, {"order": "parallel spins", "energy_meV_per_magnetic_atom": 0}]}, "ground_state": {"method": "r²SCAN+U", "program": "dft", "energy_above_hull_meV_per_atom": 0}, "notes_on_the_results": {"notes": ["By their coarse meshes of k-points, the list's energies can be several meV off.", "Spins are opposed in half of the Fe–Ru pairs at 4.01 Å and in half of the Fe–Fe pairs at 5.67 Å. The spins form (111) layers 2.3 Å apart, two up and two down. The pairs that O bridges at over 140° are Fe–O–Ru at 4.01 Å (180°), half opposed.", "This is the lowest state found from seven collinear starts. The list's distances and energies, per Fe or Ru atom, are from rougher runs with fewer k-points, on the structure relaxed from parallel spins. With the two compared states relaxed and with the full k-points, this state lies 60 meV per Fe or Ru atom below parallel spins. The list leaves out further states, from −8.2 up.", "In its magnetic order, a distortion shifts atoms by up to 0.05 Å, which is averaged out in the structure that is given. Before that averaging, Fe has 6 O (3 at 2.01 and 3 at 2.08 Å).", "The crystal has moments on Ru, which has no U, and in our tests on such compounds the gap in r²SCAN+U was typically a third of HSE06's.", "The ground state leaves out spin–orbit coupling, which is strong on Ru, and can change or remove the moments, and with them the order and any gap."]}}